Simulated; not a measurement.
{"formula": "C5H4CuO4", "space_group": "P4_12_12", "property": "effective masses", "method": {"name": "r²SCAN+rVV10 without spin–orbit coupling or phonons, as the bare bands' conductivity masses, averaged over each edge's carriers at 300 K", "program": "The DFT code and BoltzTraP2 26.3.1"}, "notes": ["A carrier's mass is the harmonic mean over directions.", "The distance to the next band is the least at one k-point, among the states within 0.1 eV of the edge.", "The masses are averaged over magnetic domains.", "The moments are held in their order, which a real crystal may have lost at 300 K. Another order, even of nearly the same energy, can halve or double a heavy mass.", "Values are capped at 50 mₑ. A heavier mass is only rough, and the interpolation's noise can make it far too light.", "The remaining notes are on the crystal's structure and ground state.", "r²SCAN binds monovalent Cu in oxides too weakly against divalent Cu and the metal, by about 0.1 eV for each Cu atom in our test against measurement. So it makes Cu₂O unstable against CuO and Cu, though the real one is stable.", "Without a U, the gap in r²SCAN+rVV10 of a compound with moments on an open d shell can be several times too narrow.", "r²SCAN+rVV10 can choose the wrong magnetic order, or give one to a crystal that really has none."], "caution": "Some of these results are doubtful; see the notes after them.", "structure": {"cell": {"a": 6.601, "c": 11.886}, "sites": [["Cu", "4a", 0.2294, 0.2294, 0], ["H", "8b", 0.039, 0.6273, 0.7532], ["H", "8b", 0.1534, 0.7387, 0.6262], ["C", "4a", 0.8749, 0.8749, 0], ["C", "8b", 0.0365, 0.8713, 0.0866], ["C", "8b", 0.1654, 0.7052, 0.7151], ["O", "8b", 0.0244, 0.8023, 0.4235], ["O", "8b", 0.0148, 0.7529, 0.1688]], "relaxed_in": "r²SCAN+rVV10", "starting_structure": "a measured one from the Crystallography Open Database"}, "values": {"electron_mass_mₑ": 21, "electron_masses_by_direction_mₑ": {"in the ab plane": 15, "along c": "over 50"}, "electron_density_of_states_mass_mₑ": 11, "effective_density_of_conduction_states_at_300_K_per_cm3": 9.2e+20, "conduction_bottom_at": "R", "distance_to_the_next_conduction_band_of_its_spin_eV": 0.03, "hole_mass_mₑ": 14, "hole_masses_by_direction_mₑ": {"in the ab plane": 14, "along c": 14}, "hole_density_of_states_mass_mₑ": 9.7, "effective_density_of_valence_states_at_300_K_per_cm3": 7.6e+20, "valence_top_at": "R", "distance_to_the_next_valence_band_of_its_spin_eV": 0.03}, "ground_state": {"method": "r²SCAN+rVV10", "program": "dft", "energy_above_hull_meV_per_atom": 207, "magnetic_order": "antiferromagnetic"}, "notes_on_the_results": {"notes": ["Electrons, whose edge lies at R: 15.1 mₑ in the ab plane and 80 along c, with a harmonic mean of 20.7. Their density-of-states mass, with all bands and valleys, is 11.1 mₑ. At the edge's own wavevector, the next band of its spin lies 0.21 eV higher. Among the states within 0.1 eV of the edge, that vertical distance falls to about 0.03 eV.", "The gap of these bands, 1.71 eV, is well under HSE06's, 4.12, but HSE06 can overstate the gaps of such compounds, so either may be the nearer.", "The remaining notes are on the crystal's structure and ground state.", "Its volume ends 6% smaller than in the measured structure from which it began."], "on_the_method": {"known_error": "We have no test on magnets or on bands as narrow as its electrons' and holes', whose masses depend strongly on the functional, and whose real carriers often hop as small polarons."}}, "run_times": {"this_property": ["r²SCAN+rVV10 single point with band energies, 6 runs (56 atoms, 72 k-points, spin-polarised): from 49 s (bands at 1 k-point) to 6.5 min (bands at 320 k-points) on 16 vCPUs (AMD EPYC), summing to 21 min.", "BoltzTraP2, band interpolation and Boltzmann transport (56 atoms, 8 bands, 324 irreducible k-points): 4 s on 4 vCPUs (Intel Xeon).", "Together these used 5.6 vCPU-hours."]}}